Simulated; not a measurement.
{"formula": "K5U2Cl12", "space_group": "C2/m", "property": "Bader charges", "method": {"name": "r²SCAN+U (U = 1 eV on uranium), with Bader's analysis of the density", "program": "our DFT code", "known_error": "In our tests on over 100 crystals, our DFT code's and VASP's mean charges of an element differed by 0.01 e in the median, and by about 0.3 e at most, in perchlorates, where our DFT code's match a calculation with all the electrons."}, "notes": ["A Bader charge is not an oxidation state: in a salt it's usually smaller, and in an alloy it also counts how the atoms share the space.", "Our own script averages the atoms' charges, and gives any maximum of the density on a bond between two like atoms of a non-metal or metalloid to those atoms.", "Electrons between the atoms, as in an electride, count as an atom's unless the density has a maximum there.", "The values leave out spin–orbit coupling.", "The remaining notes are on the crystal's structure and ground state.", "The ground state's moments on uranium are the spins alone, without the orbital moments that spin–orbit coupling brings. The real moments on uranium, and their order, may be quite different, or they may vanish.", "r²SCAN+U can choose the wrong magnetic order, or give one to a crystal that really has none."], "caution": "The crystal's structure or ground state is in some doubt; see the notes after the results.", "structure": {"cell": {"a": 16.231, "b": 9.832, "c": 7.649, "beta": 116.82}, "sites": [["K", "2a", 0, 0, 0], ["K", "4i", 0.2366, 0, 0.298], ["K", "4i", 0.2883, 0, 0.8433], ["U", "4h", 0, 0.2522, 0.5], ["Cl", "4i", 0.0864, 0, 0.4515], ["Cl", "4i", 0.4204, 0, 0.2812], ["Cl", "8j", 0.127, 0.1831, 0.8801], ["Cl", "8j", 0.1277, 0.3107, 0.3701]], "relaxed_in": "r²SCAN+U (U = 1 eV on uranium)", "starting_structure": "a calculated one from the Alexandria database"}, "values": {"mean_charges_e": {"K": 0.87, "U": 2.34, "Cl": -0.75}, "mean_basin_volumes_Å3": {"K": 21.7, "U": 19.4, "Cl": 32.0}}, "ground_state": {"method": "r²SCAN+U", "program": "our DFT code", "energy_above_hull_meV_per_atom": 45, "magnetic_order": "ferromagnetic", "kind_of_order_is_decided_in_this_method": false}, "notes_on_the_results": {"notes": ["The basins leave out 3% of the cell, where the density is under 0.001 electrons per bohr³.", "The remaining notes are on the crystal's structure and ground state.", "The magnetic order is undecided, since the lowest states are too close to rank with confidence.", "The crystal comes out as a metal with its U, which suits insulators: a U favours moments, and an order of charges or orbitals that would open a gap can be missed."]}, "run_times": {"this_property": ["Our DFT code, r²SCAN+U single point with Bader charges (19 atoms, 240 k-points, spin-polarised): 1.8 min on 16 vCPUs (Intel Xeon)."]}}